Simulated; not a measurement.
{"formula": "RbP15", "space_group": "P-1", "property": "spin–orbit splittings at the band edges", "method": {"name": "r²SCAN with spin–orbit coupling", "program": "dft", "known_error": "In our tests on 11 semiconductors with no atom heavier than tellurium, r²SCAN's split-off energies were typically 5% under the measured ones (in Carrier and Wei, arXiv:cond-mat/0403409), while its gaps are usually too narrow, and its spin splittings have had only one test against measurement (Sakano et al., arXiv:1205.3005)."}, "notes": ["The bands, and so the gap, were made self-consistent with spin–orbit coupling, with no atom moved.", "The crystal has an inversion, which with time reversal keeps every level twofold, so no band's spins are split.", "Coordinates of k are in the reciprocal axes of the conventional cell.", "The remaining notes are on the crystal's structure and ground state.", "The gap in r²SCAN+rVV10 is typically 20 to 30% too narrow, by our tests."], "structure": {"cell": {"a": 7.271, "b": 9.231, "c": 12.235, "alpha": 88.94, "beta": 78.21, "gamma": 71.05}, "sites": [["Rb", "2i", 0.2183, 0.2894, 0.4968], ["P", "2i", 0.0121, 0.1565, 0.0865], ["P", "2i", 0.0175, 0.0705, 0.6851], ["P", "2i", 0.0294, 0.6063, 0.855], ["P", "2i", 0.1114, 0.7326, 0.1929], ["P", "2i", 0.1145, 0.6024, 0.6758], ["P", "2i", 0.2066, 0.9148, 0.7843], ["P", "2i", 0.2482, 0.0027, 0.3086], ["P", "2i", 0.2886, 0.6188, 0.315], ["P", "2i", 0.3031, 0.0392, 0.1258], ["P", "2i", 0.3137, 0.516, 0.9138], ["P", "2i", 0.3366, 0.8086, 0.0627], ["P", "2i", 0.3378, 0.7092, 0.6664], ["P", "2i", 0.3877, 0.2709, 0.8735], ["P", "2i", 0.4718, 0.4082, 0.2149], ["P", "2i", 0.4819, 0.7658, 0.309]], "relaxed_in": "r²SCAN+rVV10", "starting_structure": "a calculated one from the Materials Project"}, "values": {"r²SCAN_gap_without_the_coupling_eV": 1.5, "r²SCAN_gap_with_the_coupling_eV": 1.5, "valence_top_at": "near k = (0, 0.25, −0.12)", "conduction_bottom_at": "zone-boundary point k = (0.5, 0.5, 0.5)", "valence_spin_splitting_meV": 0, "valence_spin_splitting_coefficient_α_eV_Å": 0, "conduction_spin_splitting_meV": 0, "conduction_spin_splitting_coefficient_α_eV_Å": 0}, "ground_state": {"method": "r²SCAN+rVV10", "program": "dft", "energy_above_hull_meV_per_atom": 0, "magnetic_order": "none"}, "notes_on_the_results": {"notes": ["Without the coupling, neither edge is a threefold level that lies clear of the other bands, so no split-off energy is given."]}, "run_times": {"this_property": ["r²SCAN single point, 2 runs (32 atoms): 9 s (18 k-points) and 11 s (60 k-points) on 16 vCPUs.", "r²SCAN single point with band energies, 3 runs (32 atoms, 18 k-points): from 14 s (bands at 38 k-points) to 17 s (bands at 15 k-points) on 16 vCPUs, summing to 46 s.", "r²SCAN+SOC single point with band energies (32 atoms, 18 k-points, with a search for the band edges over many further k-points): 51 s on 16 vCPUs (Intel Xeon).", "Together these used 31 vCPU-minutes."]}}